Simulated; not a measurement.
{"formula": "Ti3InAl2", "space_group": "P4/mmm", "property": "orbital make-up of the electronic states", "method": {"name": "r²SCAN, with Löwdin's projections of the states", "program": "our DFT code", "known_error": "In our tests on 61 crystals, our DFT code and VASP agreed within 0.05 eV on a centre and 1 point on a share nine times in ten, but another choice of orbitals often changes a share by 10 to 60% of itself, and typically moves a centre by 0.1 eV, or by 0.3 for an early metal's d and 0.7 for a metal's p."}, "notes": ["Our DFT code projects the states on free atoms' orbitals, made orthogonal by Löwdin's method, and our own script averages over energy, so counts and shares are approximate.", "A shell's centre is the mean energy of the middle 80% of its filled states, over all its element's atoms, and its marks are the means around their 10% and 90% points. Its count includes its share of the bonds, so a formally empty shell has one too.", "Energies are from the Fermi level, and states are counted down to −17 eV. A shell may have gaps between its marks, so its centre is a mean and needn't be a level. Weight in a distant band can pull a mark far out, and the centre too.", "Densities of states are of both spins, and are converged to about 5%, except beside narrow peaks and in dips. Those at the Fermi level are averaged over about 0.1 eV, so beside a steep edge they take in its tail.", "The rest of the states lies in shells that aren't named, such as most elements' outer s, or in no orbital, as between the atoms. Most metals' empty p shells aren't projected on, so their neighbours' counts and shares take in part of that weight.", "These states are calculated without spin–orbit coupling, which would split In 5p."], "structure": {"cell": {"a": 2.883, "c": 12.278}, "sites": [["Ti", "1a", 0, 0, 0], ["Ti", "2g", 0, 0, 0.3161], ["In", "1d", 0.5, 0.5, 0.5], ["Al", "2h", 0.5, 0.5, 0.1597]], "relaxed_in": "r²SCAN", "starting_structure": "a calculated one from the Alexandria database"}, "values": {"filled_shells": {"Ti 3d": {"electrons_per_atom": 3.0, "centre_eV": -1.34, "lower_mark_eV": -3.9, "upper_mark_eV": -0.2}, "In 5s": {"electrons_per_atom": 1.0, "centre_eV": -6.34, "lower_mark_eV": -9.3, "upper_mark_eV": -2.7}, "In 5p": {"electrons_per_atom": 2.4, "centre_eV": -3.23, "lower_mark_eV": -7.5, "upper_mark_eV": -0.9}, "Al 3p": {"electrons_per_atom": 2.4, "centre_eV": -2.98, "lower_mark_eV": -6.5, "upper_mark_eV": -1.1}}, "states_at_the_fermi_level_per_eV_per_atom": 0.72, "mean_states_per_eV_per_atom_in_ranges_from_the_fermi_level": {"−1.5 to 0 eV": 0.76, "−0.3 to 0 eV": 0.88, "0 to 0.3 eV": 0.74, "0 to 1.5 eV": 0.77}, "shares_at_the_fermi_level_percent": {"Ti 3d": 83, "Al 3p": 7, "In 5p": 4, "the rest": 7}, "states_at_the_fermi_level_per_eV_per_atom_of_its_element": {"Ti 3d": 1.18, "In 5s": 0.015, "In 5p": 0.17, "Al 3p": 0.14}}, "ground_state": {"method": "r²SCAN", "program": "our DFT code", "energy_above_hull_meV_per_atom": 4, "magnetic_order": "none"}, "notes_on_the_results": {"notes": ["Within 1.5 eV of the Fermi level the density of states, per eV and atom and averaged over about 0.1 eV, is highest (1.16) at +1.45 eV. Within 1.5 eV of the Fermi level it is lowest (0.49) at −1.15 eV."]}, "run_times": {"this_property": ["Our DFT code, r²SCAN single point with density of states (6 atoms, 432 k-points, 3,174-point k-mesh for the density of states): 27 s on 4 vCPUs (AMD EPYC)."]}}